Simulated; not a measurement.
{"formula": "TaNb5Sb2", "space_group": "P-4m2", "property": "surface energy and work function", "of": {"face": "(1 0 0)", "terminations": ["half a plane of Nb, with TaNbSb at 1.32 Å beneath it as cut", "half a plane of Nb, with Nb2Sb at 1.32 Å beneath it as cut"]}, "method": {"name": "r²SCAN on a slab", "program": "dft", "known_error": "In our r²SCAN tests, work functions were 0.2 eV too low on average and up to 0.7 (37 faces of 16 crystals), and five elements' mean surface energies within 21% of measurement; compounds' are untested."}, "notes": ["The surface stress is rough: in our test on one face of a metal, it went from 0.8 to 1.9 N/m with the mesh and the thickness.", "The cut leaves half of one plane on each side, and a face that ends in a whole plane can have very different values.", "The cut breaks 21.5 Nb–Nb (2.63 to 3.25 Å), 17.9 Nb–Sb (2.95 to 2.96 Å), 10.8 Ta–Nb (3.23 Å) and 3.6 Ta–Sb (2.95 Å) bonds per nm², for the two new faces together.", "The slab's two sides differ, so its energy and stress are their means, and any pair of numbers is in the order of the terminations.", "The slab is bare and stoichiometric. A learned potential (PET-OMat) chose its cut and starting positions, from which r²SCAN relaxed it, with its middle held. A reconstruction may have been missed, and no other thickness was tried.", "The values leave out spin–orbit coupling."], "structure": {"cell": {"a": 5.274, "c": 5.288}, "sites": [["Ta", "1a", 0, 0, 0], ["Nb", "1d", 0, 0, 0.5], ["Nb", "4k", 0.2496, 0.5, 0.2487], ["Sb", "2g", 0, 0.5, 0.7493]], "relaxed_in": "r²SCAN", "starting_structure": "a calculated one from the Open Quantum Materials Database", "slab": {"atoms": 48, "thickness_A": 15.8, "surface_cell": {"a": 7.47, "b": 7.47, "gamma": 90.2}}}, "values": {"mean_surface_energy_J_per_m2": 2.19, "work_function_eV": [3.79, 3.75], "mean_tensile_surface_stress_averaged_over_directions_N_per_m": 2.4, "outer_atoms_move_out_from_slab_middle_A": [{"Nb": -0.2}, {"Nb": -0.22}]}, "ground_state": {"method": "r²SCAN", "program": "dft", "energy_above_hull_meV_per_atom": 1, "magnetic_order": "none"}, "notes_on_the_results": {"notes": ["Another cut of this face gives 2.21 J/m², as the mean of its two sides."]}, "run_times": {"this_property": ["The learned potential PET-OMat, first guess at the structure, which DFT may not use (8 atoms): 11 s on 4 vCPUs (AMD EPYC).", "The learned potential PET-OMat, screening and relaxations of candidate slabs, 4 runs (at most 112 atoms): from 41 s (1 face) to 3.3 min (12 faces) on 16 vCPUs (AMD EPYC), summing to 5.7 min.", "r²SCAN relaxation in a fixed cell, 6 runs (cell with vacuum): from 35 s (24 atoms, 35 k-points, 6 steps) to 2.7 min (48 atoms, 25 k-points, 7 steps) on 16 vCPUs (Intel Xeon), summing to 7.8 min.", "r²SCAN single point, 8 runs: from 47 s (16 atoms, 832 k-points) to 3.0 min (48 atoms, 64 k-points, cell with vacuum) on 16 vCPUs (Intel Xeon), summing to 10 min.", "r²SCAN single point, 3 runs (8 atoms): from 57 s (1,573 k-points) to 2.6 min (1,584 k-points) on 4 vCPUs (Intel Xeon), summing to 5.1 min.", "Together these used 6.7 vCPU-hours.", "These runs were for 6 cuts of its faces together."]}}